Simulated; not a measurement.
{"formula": "Ir3AuZn4", "space_group": "I4/mmm", "property": "plasma frequency and Fermi velocity", "method": {"name": "r²SCAN", "program": "The DFT code and BoltzTraP2 26.3.1", "known_error": "In our tests on 28 metals, its plasma frequencies missed the measured ones by 13% in the median and were mostly too high, most of all in the magnets Fe and FeSn, at 1.7 and 2.6 times the measured."}, "notes": ["BoltzTraP2 interpolated the bands from 180 irreducible k-points. The sums over the Fermi surface are at 300 K, without spin–orbit coupling. The plasma frequency is Drude's, unscreened. All electrons are taken to have one mean free path λ, which isn't calculated. Correlations that make electrons heavier are left out."], "structure": {"cell": {"a": 4.289, "c": 12.113}, "sites": [["Ir", "2a", 0, 0, 0], ["Ir", "4e", 0, 0, 0.2469], ["Au", "2b", 0, 0, 0.5], ["Zn", "8g", 0, 0.5, 0.1294]], "relaxed_in": "r²SCAN", "starting_structure": "a calculated one from the Alexandria database"}, "values": {"plasma_frequency_eV": 5.78, "rms_fermi_velocity_1e5_m_per_s": 7.15, "resistivity_times_mean_free_path_1e-16_ohm_m2": 12.1, "lowest_plasma_frequency_eV": 5.39, "highest_plasma_frequency_eV": 5.96, "resistivity_times_mean_free_path_along_best_axis_1e-16_ohm_m2": 12.0, "resistivity_times_mean_free_path_along_worst_axis_1e-16_ohm_m2": 12.2}, "ground_state": {"method": "r²SCAN", "program": "dft", "energy_above_hull_meV_per_atom": 29, "magnetic_order": "none"}, "notes_on_the_results": {"notes": ["The plasma frequency is 5.96 eV in the ab plane and 5.39 along c, with a root mean square of 5.78. On their own k-mesh, these sums have 0.35 states per eV and atom at the Fermi level.", "The resistivity times λ is 12.0 × 10⁻¹⁶ Ω m² in the ab plane and 12.2 along c, with a harmonic mean of 12.1."]}, "run_times": {"this_property": ["r²SCAN single point with band energies, 2 runs (8 atoms, 400 k-points): 12 s (bands at 87 k-points) and 24 s (bands at 180 k-points) on 4 vCPUs (AMD EPYC).", "r²SCAN single point with band energies (8 atoms, 400 k-points, bands at 320 k-points): 8 s on 16 vCPUs (Intel Xeon).", "BoltzTraP2, band interpolation and Boltzmann transport, 2 runs (8 atoms): 15 s (7 bands, 87 irreducible k-points) and 17 s (8 bands, 180 irreducible k-points) on 4 vCPUs (AMD EPYC).", "Together these used 6.7 vCPU-minutes."]}}